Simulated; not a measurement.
{"formula": "PrCuGa3", "space_group": "I4mm", "property": "orbital make-up of the electronic states", "method": {"name": "r²SCAN, with Löwdin's projections of the states", "program": "our DFT code", "known_error": "In our tests on 61 crystals, our DFT code and VASP agreed within 0.05 eV on a centre and 1 point on a share nine times in ten, but another choice of orbitals often changes a share by 10 to 60% of itself, and typically moves a centre by 0.1 eV, or by 0.3 for an early metal's d and 0.7 for a metal's p."}, "notes": ["Our DFT code projects the states on free atoms' orbitals, made orthogonal by Löwdin's method, and our own script averages over energy, so counts and shares are approximate.", "A shell's centre is the mean energy of the middle 80% of its filled states, over all its element's atoms, and its marks are the means around their 10% and 90% points. Its count includes its share of the bonds, so a formally empty shell has one too.", "Energies are from the Fermi level, and states are counted down to −12 eV, or −17 for Pr 5d, Ga 4s and Ga 4p. A shell may have gaps between its marks, so its centre is a mean and needn't be a level. Weight in a distant band can pull a mark far out, and the centre too.", "Densities of states are of both spins, and are converged to about 5%, except beside narrow peaks and in dips. Those at the Fermi level are averaged over about 0.1 eV, so beside a steep edge they take in its tail.", "The rest of the states lies in shells that aren't named, such as most elements' outer s, or in no orbital, as between the atoms. Most metals' empty p shells aren't projected on, so their neighbours' counts and shares take in part of that weight.", "The d shell of Pr is wide enough to take in part of the neighbours' states, so its weight in the filled states and at the Fermi level can be too high.", "The remaining notes are on the crystal's structure and ground state.", "Pr is calculated as trivalent, with its 4f electrons held in the core, so their moment and levels are left out. Its PAW file is pslibrary's, regenerated with an added f projector that was set by agreement with VASP."], "caution": "The crystal's structure or ground state is in some doubt; see the notes after the results.", "structure": {"cell": {"a": 4.23, "c": 10.39}, "sites": [["Pr", "2a", 0, 0, 0], ["Cu", "2a", 0, 0, 0.3638], ["Ga", "2a", 0, 0, 0.5934], ["Ga", "4b", 0, 0.5, 0.2487]], "relaxed_in": "r²SCAN", "starting_structure": "a measured one from the Crystallography Open Database"}, "values": {"filled_shells": {"Pr 5d": {"electrons_per_atom": 2.3, "centre_eV": -2.37, "lower_mark_eV": -6.8, "upper_mark_eV": -0.4}, "Cu 3d": {"electrons_per_atom": 9.7, "centre_eV": -3.62, "lower_mark_eV": -4.3, "upper_mark_eV": -2.7}, "Ga 4s": {"electrons_per_atom": 1.1, "centre_eV": -6.55, "lower_mark_eV": -9.7, "upper_mark_eV": -2.3}, "Ga 4p": {"electrons_per_atom": 2.2, "centre_eV": -3.24, "lower_mark_eV": -7.9, "upper_mark_eV": -0.8}}, "states_at_the_fermi_level_per_eV_per_atom": 0.27, "mean_states_per_eV_per_atom_in_ranges_from_the_fermi_level": {"−1.5 to 0 eV": 0.42, "−0.3 to 0 eV": 0.3, "0 to 0.3 eV": 0.22, "0 to 1.5 eV": 0.27}, "shares_at_the_fermi_level_percent": {"Ga 4p": 43, "Pr 5d": 39, "Ga 4s": 7, "Cu 3d": 6, "the rest": 5}, "states_at_the_fermi_level_per_eV_per_atom_of_its_element": {"Pr 5d": 0.53, "Cu 3d": 0.075, "Ga 4s": 0.032, "Ga 4p": 0.19}}, "ground_state": {"method": "r²SCAN", "program": "our DFT code", "energy_above_hull_meV_per_atom": 0, "magnetic_order_without_4f_moments": "none"}, "notes_on_the_results": {"notes": ["Within 1.5 eV of the Fermi level the density of states, per eV and atom and averaged over about 0.1 eV, is highest (0.68) at the lower end of that range. Within 1.5 eV of the Fermi level it is lowest (0.19) at +0.95 eV.", "The remaining notes are on the crystal's structure and ground state.", "Learned potentials relaxed some other structures of this formula and put them higher, and DFT didn't calculate them, so one may still be lower."]}, "run_times": {"this_property": ["Our DFT code, r²SCAN single point with density of states (5 atoms, 9×9×9 k-mesh, 17×17×17 k-mesh for the density of states): 71 s on 4 vCPUs (AMD EPYC)."]}}